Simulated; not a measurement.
{"formula": "AgBiTe2", "space_group": "R-3m", "property": "Bader charges", "method": {"name": "r²SCAN+rVV10, with Bader's analysis of the density", "program": "our DFT code", "known_error": "In our tests on over 100 crystals, our DFT code's and VASP's mean charges of an element differed by 0.01 e in the median, and by about 0.3 e at most, in perchlorates, where our DFT code's match a calculation with all the electrons."}, "notes": ["A Bader charge is not an oxidation state: in a salt it's usually smaller, and in an alloy it also counts how the atoms share the space.", "Our own script averages the atoms' charges, and gives any maximum of the density on a bond between two like atoms of a non-metal or metalloid to those atoms.", "Electrons between the atoms, as in an electride, count as an atom's unless the density has a maximum there.", "The values leave out spin–orbit coupling.", "The remaining notes are on the crystal's structure and ground state.", "r²SCAN+rVV10 puts Cu's and Ag's filled d levels too high, so such a compound's gap is typically 0.6 to 1.1 eV too narrow, and can close."], "caution": "The crystal's structure or ground state is in some doubt; see the notes after the results.", "values": {"mean_charges_e": {"Ag": 0.24, "Bi": 0.76, "Te": -0.5}, "mean_basin_volumes_Å3": {"Ag": 20.9, "Bi": 26.7, "Te": 34.2}}, "structure": {"cell": {"a": 4.382, "c": 20.951}, "sites": [["Ag", "3a", 0, 0, 0], ["Bi", "3b", 0, 0, 0.5], ["Te", "6c", 0, 0, 0.2559]], "relaxed_in": "r²SCAN+rVV10", "starting_structure": "a calculated one from the Materials Project"}, "ground_state": {"method": "r²SCAN+rVV10", "program": "our DFT code", "energy_above_hull_meV_per_atom": 13, "magnetic_order": "none"}, "notes_on_the_results": {"notes": ["The remaining notes are on the crystal's structure and ground state.", "Learned potentials relaxed some other structures of this formula and put them higher, and DFT didn't calculate them, so one may still be lower."]}, "run_times": {"this_property": ["Our DFT code, r²SCAN+rVV10 single point with Bader charges (4 atoms, 2,048 k-points): 13 s on 4 vCPUs (AMD EPYC)."]}}